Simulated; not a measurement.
{"film": "amorphous In–Si oxide (In:Si = 5:1)", "defect": "one added H", "series": "Added H atoms in amorphous In–Si oxide (In:Si = 5:1), from site to site", "method": "Plane-wave PAW DFT in our DFT code, at the one k-point (¼, ¼, ¼) and at the film's own fixed lattice. r²SCAN found the structures, with the middle of a smooth cutoff at 330 eV in the searches and then at 540 eV. HSE06, DD-PBE0 and HISS are single points at those structures, at 510 eV. DD-PBE0 has 1/ε∞ = 0.274 of exact exchange, by the film's calculated ε∞, and HISS is a double range-separated hybrid. An even number of electrons was relaxed without spin, and then tested for a lower magnetic state in r²SCAN, but in the hybrids only at saddles with a narrow gap. \"HSE06, relaxed\" is no single point, but has each structure converged again in HSE06. At each charge DFT relaxed starting structures about the site, and for a full shell that stayed there a learned potential proposed more. The lowest form at the site was taken, which needn't be the lowest in the cell. Where hops were searched, it then settled, step by step, into any lower minimum that it reaches with its electrons kept, either over less than 0.2 eV or, if that minimum is no hop away, by a way no higher than its lowest hop. Values are for the settled form unless they say otherwise. H was searched throughout one sphere, of radius 3.5 Å about an O, so its forms lie at different places. At +1 it's a hydroxyl. At −1 it was searched as H⁻ on metal, and separately as a hydroxyl beside two electrons that metals trap within 4.2 Å of the H, and a level takes the lower of those in each method unless it says otherwise. That second search mostly began by drawing two metals together as the O between them made way, or by making room for a lone pair on any Sn, Sb or Ge. It had no learned potential, hops or settling, so how fast its form arises is unknown, and charge 0 wasn't started from it. A formation energy has the Fermi level at the conduction edge, counts O from ½O₂ and H from ½H₂ at rest, and has Kumagai and Oba's correction for a charge's images. A level (q/q′) is the Fermi level at which those charges tie. Levels are counted from the same method's conduction edge in the perfect cell, with its atoms at rest, so a negative one is in the gap and a positive one in the band. That edge is at Γ, from a 2×2×2 mesh. Electrons that spread over more than a quarter of the atoms are the band's, and give no value. Atoms' shares and charges, lengths and harmonic wavenumbers are r²SCAN's. A free energy adds the ideal gas and three modes for each atom that comes or goes, and no other change in the film's vibrations or edges. To see whether the glass itself had relaxed, each full shell's form was undone, with any missing O put back in the best of up to 25 holes. A form one hop away wasn't, and may include such a gain. It's the end of one of the lowest few hops, and others may end lower. A metal counts as bonded to O and to H within 2.65 and 2.45 Å for In and 2.15 and 1.95 Å for Si. A bond to O is broken or made if it passes that by 0.15 Å on both sides. Coordinates are in Å from the O, the vacant site, the H or the middle of two H.", "film's_making": "The film is modelled by 6 cubic and periodic cells of 155 atoms, with no surface and no hydrogen of their own. They're fully oxidised (In at +3, Si at +4), so no cation dopes them, and they have no carriers. A learned potential cooled each from a melt, at 30 K/ps from 1,900 to 700 K, at no pressure. Its cations began mixed at random, and cells so small can't show whether they would separate. r²SCAN relaxed the cells to zero pressure, though a cube keeps a shear stress, mostly of 1 to 2 GPa, and aged them: it put a vacancy (neutral, and +2) or a proton at each O, or a hydride beside each metal atom, relaxed, undid that and relaxed again, and kept forms that were over 0.04 eV lower with no O–O or metal–metal bond. A wider search can still find lower ones. A sputtered or ALD film isn't made so, and its structure may differ.", "known_errors": "A random sample of defects was repeated, across some tens of amorphous oxides of In or Sn with various other cations. At the same structures, 34 r²SCAN levels differed in VASP by 0.03 eV, and 70 formation energies by 0.05 (root mean squares; 2 and 4% of the gap). From each method's conduction edge, 136 levels lay on average 0.53 eV higher in r²SCAN than in the RPA with G₀W₀'s edge, and 0.38 higher in HSE06 (20 and 14% of G₀W₀'s gap). DD-PBE0's and HISS's differed from the RPA's by 2 and 4% of it (root mean squares), though their gaps are 19 and 23% wider. None of those was a one-electron level, or that of a hydroxyl's own search. At 16 sites in ten oxides with other cations than In, Ga and Zn, about 50% more starts were added to r²SCAN's search for a hydroxyl at −1. Fourteen kept their energy within 0.05 eV. One came out 0.09 eV higher, and one 0.74 lower, which lowers its level by about a third of r²SCAN's gap. The following tests are of the same methods in amorphous In–Ga–Zn oxides. At 34 sites r²SCAN's search was repeated with twice the effort and another seed. Of their 60 forms, 49 kept their energy within 0.05 eV. Seven came out lower, by up to 0.4 eV (about 30% of r²SCAN's gap), and four higher, by up to 0.75. Forms in five compositions were relaxed again in cells eight times as large, in r²SCAN at the lower cutoff and with no new search. Some bare vacancies then gave their electrons to the band, and fell by 0.4 to 1.5 eV (30% of r²SCAN's gap or more), so the small cell can hold forms that a film wouldn't. They were all three neutral ones whose filled level lay within 0.3 eV of the conduction edge, three of 13 from there to 0.7, and seven of nine at +1 within 0.6, but none of 13 deeper forms. With electrons kept at the defect, 39 levels moved by 0.05 eV (root mean square; 4% of that gap), and 81 formation energies by 0.06, but 20 others, in which more than five atoms move over 0.5 Å, by 0.18 (15%). Those tests were made before the hydroxyl was searched at −1. With about twice the starts its energy stayed within 0.05 eV at 17 of 24 sites, fell at six, by up to 0.3 eV (about 25% of r²SCAN's gap), and rose at one, by 0.4. A site then also starts from the whole cell's other minima, which lowered about one in eight, by a median of 0.3 eV and up to 1.2. Others may be missed by as much. In cells eight times as large, 20 forms with two electrons trapped beside one H were relaxed again too. Five of the nine whose filled level lay over r²SCAN's conduction edge or within 0.3 eV of it gave them to the band, but none of 11 deeper ones. With their electrons kept, their levels moved by 0.05 eV (root mean square; 3% of r²SCAN's gap). With the hydroxyl, 13 r²SCAN levels differed in VASP by 0.02 eV (2% of the gap), and 11 lay on average 0.57 eV over the RPA's, HSE06's 0.36 over, DD-PBE0's 0.04 under and HISS's 0.06 over (19, 12, 1 and 2% of G₀W₀'s gap). The correction for images puts its whole charge at the H, which by a model of two point charges lowers its level by about 0.02 eV.", "lab_check": "Nothing that this method gives for defects in this film has been checked against measurements. Against six measured amorphous oxides with Sn or Mg, HSE06's gaps were on average 31% too narrow, and HISS's and DD-PBE0's 12 and 15% off (root mean squares). What follows is of the same method in oxides of In, Ga and Zn alone. We found no measured thermodynamic level or formation energy of this defect in an amorphous film, so those and their trends with composition are unchecked. r²SCAN and HSE06 make H a shallow donor in crystalline ZnO, In₂O₃ and β-Ga₂O₃, as H or muonium is observed to be, while DD-PBE0 and HISS put its (+1/−1) level 0.3 eV under β-Ga₂O₃'s conduction edge. In dense amorphous InGaZnO₄ each method makes the lowest H⁺ stabler than the lowest H⁻ up to the conduction edge, in all eight cells, and in HSE06 no neutral atom was stable at any of 58 sites, as measured carriers and muons imply. A hydroxyl beside two trapped electrons, which was searched after that check, is stabler than the cell's lowest H⁺ at the edge in one of them in DD-PBE0 and HISS, and in none in r²SCAN or HSE06. With no bar set, H⁻'s filled level there (at the 50 or so sites where it stood out from the valence band) was on average 27% shallower in HSE06 than a measured state that grows with H but may be OH's, and 3 to 6% deeper in HISS and DD-PBE0. Five of hydrogen's harmonic wavenumbers in crystalline ZnO and In₂O₃ were 5.3% from measured ones in r²SCAN (root mean square, with the stretches' anharmonicity taken out), which just misses our bar of 5%. HSE06's gap of amorphous InGaZnO₄ is 21% under measured ones, and DD-PBE0's and HISS's are 8 to 9% over.", "cell": {"atoms": "In50 Si10 O95", "side_Å": 12.6, "film's_density_g/cm³": 6.14}, "site": "cell 1, site 68, an O that was chosen at random, apart from its cell's others", "cell's_gap_eV": {"r²SCAN": 1.48, "HSE06": 2.46, "DD-PBE0": 3.38, "HISS": 3.41, "HSE06, relaxed": 2.51}, "calculated_static_permittivity_in_the_correction": 13.7, "charges": [{"charge": "+1", "starting_structures": "60, of which 16 went to another place or bonding", "hydrogen_is": "a hydroxyl", "hydrogen": [{"nearest_O_Å": 1.054, "next_O_Å": 1.41, "between_those_O_Å": 2.47, "nearest_O's_metals": "Si at 1.65 Å (4 O), In at 2.16 Å (6 O)", "Bader_charge_e": 0.64}], "from_the_chosen_site_Å": 2.16, "film's_change": {"furthest_move": "O by 0.86 Å", "move_over_0.5_Å": "2 O", "bonds_broken": "1 In–O", "bonds_made": "1 In–O"}, "atoms_within_3.5_Å_xyz": "H 0.00 0.00 0.00; O -0.23 0.61 0.83; O 0.40 -0.88 -1.03; Si -1.03 -0.29 1.95; Si 1.98 -1.04 -0.76; O -0.94 -1.77 1.33; O 2.42 0.42 -0.08; In 1.19 2.14 0.26; In -1.44 -1.88 -0.85; O 0.64 2.01 -1.86; O -2.24 -0.03 -1.76; O -1.33 2.77 -0.17; O -2.60 0.10 1.98; O 2.37 -2.27 0.23; In -1.57 2.08 -2.13; O -0.31 0.06 3.36", "H's_wavenumbers_cm⁻¹": [2093, 1520, 1068], "formation_energy_eV": {"r²SCAN": -0.78, "HSE06": -0.62, "DD-PBE0": -0.22, "HISS": -0.2, "HSE06, relaxed": -0.54}, "of_which_the_images'_correction_in_r²SCAN_eV": 0.1, "a_lower_form_one_hop_away": {"hop": "the proton moves to another O", "barrier_in_r²SCAN_eV": 0.3, "formation_energy_eV": {"r²SCAN": -0.86, "HSE06": -0.7, "DD-PBE0": -0.31, "HISS": -0.32, "HSE06, relaxed": -0.66}}, "to_add_for_a_free_energy_eV": {"for its H, against 0.05 bar of H₂": {"100 °C": 0.41}}}, {"charge": "0", "searched_without": "any start from the hydroxyl beside trapped electrons, which with one electron may be a form too, and the lowest", "starting_structures": "2, of which 2 gave electrons to the conduction band", "no_form": "r²SCAN found none here, and the hybrids weren't tried."}, {"charge": "−1", "searched_as": "H⁻ on metal", "starting_structures": "45, of which 9 went to another place or bonding and 11 gave electrons to the conduction band", "hydrogen_is": "H on metal", "hydrogen": [{"nearest_O_Å": 2.338, "its_metals": "In at 1.72 Å (4 O)", "Bader_charge_e": -0.33}], "from_the_chosen_site_Å": 2.07, "film's_change": {"furthest_move": "O by 1.23 Å", "move_over_0.5_Å": "6 O, 2 In and 1 Si", "bonds_broken": "7 In–O", "bonds_made": "7 In–O"}, "atoms_within_3.5_Å_xyz": "H 0.00 0.00 0.00; In -1.65 0.48 -0.05; O 1.98 0.88 -0.87; O -1.53 -0.71 1.91; O -0.46 -0.90 -2.39; O 0.18 2.72 0.20; Si 1.72 2.19 0.03; O 1.58 -2.33 0.32; In 0.39 -2.51 -1.41; In -0.10 -2.38 1.83; In 1.33 0.21 -2.80; O -1.98 2.21 -1.51; O -1.11 -3.17 0.10; O -3.23 -0.73 -0.57; O 2.34 1.90 1.51; O 0.90 -1.01 3.10", "H's_wavenumbers_cm⁻¹": [1789, 688, 567], "highest_filled_Kohn–Sham_level_with_over_8%_on_H,_where_near_or_over_the_valence_edge_eV": {"r²SCAN": -1.01, "HSE06": -1.81, "DD-PBE0": -2.7, "HISS": -2.6, "HSE06, relaxed": -1.88}, "formation_energy_eV": {"r²SCAN": 1.81, "HSE06": 1.56, "DD-PBE0": 1.13, "HISS": 1.04, "HSE06, relaxed": 1.53}, "of_which_the_images'_correction_in_r²SCAN_eV": 0.08, "a_lower_form_one_hop_away": {"hop": "H moves among the metals", "barrier_in_r²SCAN_eV": 0.47, "formation_energy_eV": {"r²SCAN": 1.73, "HSE06": 1.61, "DD-PBE0": 1.21, "HISS": 1.25, "HSE06, relaxed": 1.48}}}, {"charge": "−1", "searched_as": "a hydroxyl beside two trapped electrons", "starting_structures": "88, of which 58 gave electrons to the conduction band, 11 went to another place or bonding and 4 trapped their charge elsewhere in the film", "hydrogen_is": "a hydroxyl", "hydrogen": [{"nearest_O_Å": 0.977, "next_O_Å": 1.71, "between_those_O_Å": 2.49, "nearest_O's_metals": "In at 2.15 Å (6 O), In at 2.19 Å (6 O)", "Bader_charge_e": 0.59}], "trapped_electrons": {"of_the_highest_filled_level": "In with 4 O has 17% (and gains 0.44 e), In with 4 O has 15% (and gains 0.45 e)", "closest_of_those_metals": "In–In at 2.82 Å, against 3.33 in the perfect film"}, "from_the_chosen_site_Å": 3.29, "film's_change": {"furthest_move": "O by 2.22 Å", "move_over_0.5_Å": "7 O, 4 In and 1 Si", "bonds_broken": "8 In–O", "bonds_made": "5 In–O and 1 Si–O"}, "atoms_within_3.5_Å_xyz": "H 0.00 0.00 0.00; O 0.48 0.48 0.70; O 0.44 -1.21 -1.13; In 2.19 1.01 -0.56; In 1.37 -2.05 0.60; In -1.53 -1.00 -1.94; In -0.81 1.53 2.06; O -1.14 1.00 -2.39; O -2.44 0.19 1.83; O -0.30 -2.35 2.14; O -2.24 -2.24 -0.41; O 2.04 0.19 -2.57; Si 1.35 -1.31 -2.72; O 3.18 -0.99 -0.16; O 1.19 2.76 -1.54; In -1.15 2.84 -1.47; O -1.16 3.16 0.62", "H's_wavenumbers_cm⁻¹": [3472, 937, 816], "trapped_electrons'_Kohn–Sham_level_eV": {"r²SCAN": 0.14, "HSE06": -0.27, "DD-PBE0": -1.04, "HISS": -0.65, "HSE06, relaxed": -0.52}, "formation_energy_eV": {"r²SCAN": 1.16, "HSE06": 0.92, "DD-PBE0": 0.56, "HISS": 0.71, "HSE06, relaxed": 0.91}, "of_which_the_images'_correction_in_r²SCAN_eV": 0.09, "relaxed_at_+1,_in_r²SCAN_at_the_lower_cutoff": {"over_the_form_given_at_+1_eV": 0.44, "film's_furthest_atom_from_its_first_place_Å": 2.22}}], "level_(+1/−1)_from_the_conduction_edge_eV": {"r²SCAN": 0.97, "HSE06": 0.77, "DD-PBE0": 0.39, "HISS": 0.45, "HSE06, relaxed": 0.73}, "that_level_with_each_form_at_−1_eV": {"searched as H⁻ on metal": {"r²SCAN": 1.29, "HSE06": 1.09, "DD-PBE0": 0.68, "HISS": 0.62, "HSE06, relaxed": 1.03}, "searched as a hydroxyl beside two trapped electrons": {"r²SCAN": 0.97, "HSE06": 0.77, "DD-PBE0": 0.39, "HISS": 0.45, "HSE06, relaxed": 0.73}}, "that_level_with_the_lower_forms_one_hop_away_eV": {"r²SCAN": 1.01, "HSE06": 0.81, "DD-PBE0": 0.44, "HISS": 0.51, "HSE06, relaxed": 0.78}, "stable_charge_at_the_conduction_edge,_before_any_hop": {"r²SCAN": "+1", "HSE06": "+1", "DD-PBE0": "+1", "HISS": "+1", "HSE06, relaxed": "+1"}, "those_methods_agree_on_it": true, "notes": ["In the first form at −1, the film doesn't go back once the defect is undone, but in r²SCAN stays 0.29 eV over where it began.", "In the second form at −1, in r²SCAN and HSE06, the highest filled level lies over the conduction edge or within 0.3 eV of it, so in a larger cell the band may take its electrons.", "In the second form at −1, the film doesn't go back once the defect is undone, but in r²SCAN stays 0.86 eV over where it began."], "note_on_the_runs": "A run of rough relaxations has up to four, with the time of all and the steps of the longest.", "run_times": ["rough r²SCAN relaxations of a search, in our DFT code, 59 runs (155 to 156 atoms): 70 to 2,295 s each on 4 vCPUs (AMD EPYC, AMD EPYC 9755, Intel Xeon).", "relaxations with a learned potential, and not DFT, 2 runs (156 atoms): 7 to 9 s each on one shared H100.", "r²SCAN relaxation and single point, in our DFT code, 6 runs (155 to 156 atoms): 134 to 357 s each on 8 vCPUs (AMD EPYC, AMD EPYC 9755).", "single points in HSE06, DD-PBE0, HISS, with the search for lower states, in our DFT code, 4 runs (155 to 156 atoms): 35 to 68 s each on one H100.", "HSE06 relaxation and single point, in our DFT code, 4 runs (155 to 156 atoms): 21 to 49 s each on one H100.", "r²SCAN force constants by finite differences, in our DFT code, 3 runs (156 atoms): 235 to 553 s each on 8 vCPUs (AMD EPYC 9755).", "the molecule H₂ in each method, in our DFT code (2 atoms): 158 s on 8 vCPUs (AMD EPYC).", "single points in r²SCAN, HSE06, DD-PBE0, HISS, with the search for lower states, in our DFT code (155 atoms): 99 s on one H100.", "single points in HSE06, with the search for lower states, in our DFT code (155 atoms): 33 s on one H100."]}